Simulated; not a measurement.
{"formula": "AuGaO2", "space_group": "R-3m", "property": "Seebeck coefficient against doping and temperature", "of": {"carriers": "holes"}, "method": {"name": "Boltzmann equation at a constant relaxation time, on HSE06's bands with spin–orbit coupling, as our own script fitted them to its levels and r²SCAN's", "program": "The DFT code and BoltzTraP2 26.3.1", "known_error": "In our tests on 16 doped crystals with gaps under 1 eV in r²SCAN, it missed 66 measured coefficients by 20 μV/K in the median, and nine in ten by under 70."}, "notes": ["BoltzTraP2 interpolated the bands from 604 k-points that symmetry leaves distinct, and misses further points near the edges by about 1 meV.", "Each mass is that of one parabolic band with as many holes and the same conductivity or Seebeck coefficient. Those are of the holes alone, and count the undoped crystal's own among them.", "The values without an axis are for grains of all orientations side by side.", "While one sign of carrier conducts, the coefficient depends on how the relaxation time changes with energy, and not on its length. The second set of values has scattering in proportion to the density of states, which in doped crystals missed measurements by more, nearly always falling short, and sometimes had the wrong sign.", "Doping only moves the Fermi level in the static crystal's bands, which is crude at 10²¹ per cm³. Phonon drag and polarons are left out, and whether the crystal can be so doped or so heated isn't calculated."], "caution": "Some of these results are doubtful; see the notes after them.", "values": {"net_doping_per_cm3": [1e+18, 1e+19, 1e+20, 1e+21], "seebeck_coefficient_microvolt_per_K": {"300 K": [567, 370, 185, 65], "600 K": [674, 476, 284, 126], "900 K": [598, 542, 349, 173]}, "seebeck_coefficient_with_scattering_by_density_of_states_microvolt_per_K": {"300 K": [505, 309, 129, 14], "600 K": [598, 401, 208, 50], "900 K": [-49, 447, 269, 100]}, "seebeck_coefficient_by_axis_microvolt_per_K": {"a": {"300 K": [567, 370, 186, 66], "600 K": [675, 477, 284, 128], "900 K": [656, 545, 351, 175]}, "c": {"300 K": [566, 369, 184, 59], "600 K": [665, 468, 274, 111], "900 K": [212, 516, 329, 148]}}, "conductivity_over_relaxation_time_1e18_per_ohm_m_s": {"300 K": [0.071, 0.71, 6.8, 53], "600 K": [0.059, 0.59, 5.8, 47], "900 K": [0.058, 0.49, 4.8, 41]}, "conductivity_over_relaxation_time_by_axis_1e18_per_ohm_m_s": {"a": {"300 K": [0.096, 0.95, 9.2, 72], "600 K": [0.08, 0.8, 7.8, 64], "900 K": [0.076, 0.66, 6.5, 56]}, "c": {"300 K": [0.022, 0.22, 2.1, 16], "600 K": [0.018, 0.18, 1.7, 13], "900 K": [0.022, 0.14, 1.3, 11]}}, "undoped_seebeck_coefficient_microvolt_per_K": {"600 K": 64, "900 K": 19}, "undoped_seebeck_coefficient_with_scattering_by_density_of_states_microvolt_per_K": {"600 K": -685, "900 K": -490}, "undoped_seebeck_coefficient_by_axis_microvolt_per_K": {"a": {"600 K": 331, "900 K": 226}, "c": {"600 K": -580, "900 K": -444}}, "undoped_conductivity_over_relaxation_time_1e18_per_ohm_m_s": {"600 K": 0.00087, "900 K": 0.034}, "undoped_conductivity_over_relaxation_time_by_axis_1e18_per_ohm_m_s": {"a": {"600 K": 0.00092, "900 K": 0.035}, "c": {"600 K": 0.00077, "900 K": 0.031}}, "undoped_carriers_of_each_sign_per_cm3": {"600 K": 7100000000000000.0, "900 K": 3.1e+17}, "fermi_level_below_the_valence_band_top_eV": {"300 K": [-0.11, -0.04, 0.03, 0.17], "600 K": [-0.27, -0.15, -0.03, 0.14], "900 K": [-0.47, -0.3, -0.11, 0.1]}, "conductivity_mass_in_electron_masses": {"300 K": [0.4, 0.4, 0.41, 0.53], "600 K": [0.48, 0.48, 0.49, 0.6], "900 K": [0.58, 0.58, 0.59, 0.68]}, "seebeck_mass_in_electron_masses": {"300 K": [1.8, 1.8, 1.8, 2.2], "600 K": [2.0, 2.0, 2.1, 2.4], "900 K": [2.3, 2.3, 2.3, 2.5]}, "highest_power_factor_over_relaxation_time_1e10_W_per_m_K2_s": {"300 K": 25, "600 K": 75, "900 K": 120}, "doping_at_that_power_factor_per_cm3": {"300 K": 2e+20, "600 K": 1e+21, "900 K": 1e+21}, "seebeck_coefficient_at_that_power_factor_microvolt_per_K": {"300 K": 127, "600 K": 126, "900 K": 173}, "gap_of_these_bands_eV": 0.94}, "structure": {"cell": {"a": 3.003, "c": 18.48}, "sites": [["Au", "3a", 0, 0, 0], ["Ga", "3b", 0, 0, 0.5], ["O", "6c", 0, 0, 0.1132]], "relaxed_in": "r²SCAN", "starting_structure": "a calculated one from the Open Quantum Materials Database"}, "ground_state": {"method": "r²SCAN", "program": "dft", "energy_above_hull_meV_per_atom": 3, "magnetic_order": "none"}, "notes_on_the_results": {"notes": ["The bands are r²SCAN's, corrected by a fit to HSE06's own levels at 73 k-points. Near the edges the fit misses a point that is left out of it by about 1 meV, on average.", "The bands have a gap of 0.94 eV, against a gap of 0.19 eV in r²SCAN with spin–orbit coupling.", "Within 0.3 eV of their top, the valence bands have maxima at the zone-boundary point k = (0, 0.5, 1) (3 valleys). Here k is in the reciprocal axes of the conventional cell. Valleys with a barrier of under 15 meV between them count as one.", "The undoped crystal's own electrons and holes change the coefficient by 10 μV/K or more up to 10¹⁸ per cm³ at 900 K, and the second set's often at heavier doping and lower temperature too. Those values hang on the gap, and on giving electrons and holes the same relaxation time.", "The undoped values hang on the gap, and the coefficient above all on the assumption that electrons and holes have the same relaxation time. At 600 and 900 K the two sets disagree even in its sign, so the bands alone don't settle it. At 600 K they hold only for a perfect crystal, since a real one's defects can outnumber so few carriers. At 300 K the gap is too wide for the sums to give them.", "The highest power factor is sought among the dopings of 10¹⁷ to 10²¹ per cm³ that give the coefficient the carriers' own sign, and leave the Fermi level within 0.5 eV of the gap. At 600 and 900 K it is still rising at one of those limits.", "The remaining notes are on the crystal's structure and ground state.", "In r²SCAN, a gap as narrow as this crystal's is often half the real one, or less."]}, "run_times": {"this_property": ["r²SCAN+SOC single point with band energies, 6 runs (4 atoms, 400 k-points): from 12 s (bands at 86 k-points) to 26 s (bands at 28 k-points) on 4 vCPUs, summing to 2.0 min.", "r²SCAN+SOC single point with band energies, 2 runs (4 atoms, 400 k-points): 9 s (bands at 255 k-points) and 12 s (bands at 195 k-points) on 16 vCPUs (AMD EPYC).", "Gaussian-process model of a hybrid's correction to the bands, 3 runs: 1 to 2 s each on 4 vCPUs, summing to 4 s.", "HSE06+SOC single point with band energies, 2 runs (4 atoms, 196 k-points, light settings): 29 s (bands at 20 k-points) and 37 s (bands at 25 k-points) on 16 vCPUs (AMD EPYC).", "BoltzTraP2, band interpolation and Boltzmann transport (4 atoms, 2 bands, 604 irreducible k-points): 46 s on 4 vCPUs (AMD EPYC).", "BoltzTraP2, band interpolation and search for valleys (4 atoms, 2 bands, 604 irreducible k-points): 39 s on 4 vCPUs (Intel Xeon).", "Together these used 37 vCPU-minutes."]}}